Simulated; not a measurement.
{"step": "MoO2I* → MoOI* + O*", "face": "Mo(321)", "about": "Part of a network of reactions for the thermal atomic layer deposition of Mo on itself. The slab was cut from the crystal at rev-vdW-DF2's lattice (a = 3.149 Å), and is 8.2 Å thick, with its lowest 45% of atoms held. It has narrow (110) terraces, between close-packed steps. In rev-vdW-DF2's tests of this slab with Cl, CO and an adatom, a finer k-mesh than the energies' moved an energy of adsorption by up to 0.02 eV (0.9%), a wider cell (where the site was the same) by 0.010 eV (0.5%), and more held layers by 0.007 eV (0.4%), where the percentages are of those energies' mean size.", "method": "Plane-wave PAW DFT in our DFT code. rev-vdW-DF2 made the structures and vibrations, from starts that learned potentials proposed, and r²SCAN+rVV10, optB88-vdW and RPBE are single points on those structures. optB88-vdW is close kin to rev-vdW-DF2, so their agreement shows little, and RPBE has no dispersion, so it binds large fragments too weakly. A star marks what is adsorbed. Each fragment is alone in its cell on a clean face, where a film that grows is crowded and rough. Energies are electronic, with no zero-point energy unless they say so. The slab is Mo66, with its lowest 30 atoms held, in a cell of 1.11 nm² by 22.5 Å, with a dipole correction. Its k-mesh is 2×2 shifted for structures and 3×3 for energies, which are extrapolated from a Gaussian smearing of 0.2 eV. Each energy had a search for lower electronic states. rev-vdW-DF2's also tested for a magnet, and the other methods have spin only where it found one. Wavenumbers are with the slab held still, so by the reduced mass the stretch of a bond to one of its atoms is too low, by up to about half where that atom is much the lighter. Reactants and products are each at their lowest found, and apart, from runs that aren't among those timed here. Atoms count as bonded within 1.22 times the sum of their covalent radii plus 0.1 Å, and hollows of different stacking aren't told apart.", "search": "The learned potential PET-MAD began 18 scans and 40 guesses with the bonds half made, and refined the lowest, which it also tried at 24 other places. Another learned potential climbed from 32 copies of the lowest tops. DFT tried 2 of the lowest paths, and a lower one may exist. Moves between sites and conformers are taken to be faster than the step. One calculator jumped between all these structures, which is the likely cause of any warning on its trajectory's energy.", "known_errors": ["Against 15 barriers of small molecules on Ru, Rh, Ir and NiAl, derived from measurements (three are those of functionals that match molecular beams, one of them RPBE), the mean absolute error was 0.41 eV (46% of the mean size) in rev-vdW-DF2, 0.50 (55%) in r²SCAN+rVV10, 0.35 (39%) in optB88-vdW and 0.16 (18%) in RPBE. On average rev-vdW-DF2 put the 7 from the gas 0.56 eV (77%) too low, the 5 splittings on the surface 0.29 eV (31%) too low and the 3 recombinations 0.28 eV (22%) too high. In rev-vdW-DF2, 29 differences between them of over 0.2 eV (0.87 on average) were 58% off, and 86% had the right sign. So rev-vdW-DF2 missed our pass mark (0.2 eV and 25%, with differences under 50% off and 85% right in sign). RPBE met it. Trends between faces are barely tested. No measured case had a halogen, a precursor or a large ligand, or was on Mo or a silicide.", "In all 26 whole reactions that were checked against tabulated enthalpies (of metal halides, carbonyls and RuO₄), all four methods put the way from the gaseous precursor to the film too far uphill, by a mean 1.6 to 1.9 eV a molecule (47% to 57% of the mean size). Their spread doesn't show this error, and how it's shared among the steps is unknown.", "A random 162 steps were searched again on PET-MAD alone, about three times as hard and from another seed. In rev-vdW-DF2 its top was over 0.1 eV lower (about 14% of a typical barrier) in 24, and that much higher in 11. Only 10 of the lower ones were converged saddles that lead to the products, and those were at most 0.5 eV lower.", "As a test of the program alone, VASP made r²SCAN+rVV10 single points on the same structures for 1099 steps of smaller fragments without spin. Its barriers differed from our DFT code's by a mean 0.004 eV (0.6% of their mean size), and by at most 0.03."], "outcome": "The top is a saddle that was converged on DFT's forces, with a negative curvature along its mode. DFT relaxations from its two sides gave the structures before and after it. Those could stop at 0.05 eV/Å, so either may be a shelf and no true minimum.", "top_above_the_reactants_eV": {"rev-vdW-DF2": 0.15, "r²SCAN+rVV10": 0.13, "optB88-vdW": 0.16, "RPBE": -0.1, "range": "0.26 eV, 193% of their mean size (0.03 eV without RPBE)"}, "reaction_energy_eV": {"rev-vdW-DF2": -0.78, "r²SCAN+rVV10": -0.87, "optB88-vdW": -0.77, "RPBE": -1.0, "range": "0.23 eV, 27% of their mean size (0.10 eV without RPBE)", "signs": "agree"}, "rates": {"about": "By transition-state theory, at kT/h over the highest in free energy of the top and the two sides, with no tunnelling, diffusion or count of equivalent paths. Where two fragments meet, a constant is per site, and is to be multiplied by both coverages. The adsorbate's atoms vibrate harmonically on a rigid slab, with imaginary modes and those under 50 cm⁻¹ raised to that, which understates the entropy of what is loosely bound.", "°C": [200, 300, 400], "forward": {"rev-vdW-DF2_zero_point_change_to_the_top_eV": -0.02, "rev-vdW-DF2_prefactor_over_the_top_at_300_°C_per_s": "6.6e+12", "log10_rate_constant_per_s": {"rev-vdW-DF2": [11.4, 11.7, 11.9], "r²SCAN+rVV10": [11.6, 11.9, 12.0], "optB88-vdW": [11.3, 11.6, 11.8], "RPBE": [13.0, 13.1, 13.1], "range": [1.7, 1.5, 1.3], "range_without_RPBE": [0.3, 0.3, 0.2]}}, "backward": {"rev-vdW-DF2_zero_point_change_to_the_top_eV": -0.01, "rev-vdW-DF2_prefactor_over_the_top_at_300_°C_per_s": "4.4e+12", "log10_rate_constant_per_s": {"rev-vdW-DF2": [2.8, 4.6, 5.8], "r²SCAN+rVV10": [2.1, 3.9, 5.2], "optB88-vdW": [2.8, 4.6, 5.8], "RPBE": [2.0, 4.0, 5.4], "range": [0.8, 0.7, 0.6], "range_without_RPBE": [0.7, 0.7, 0.6]}}}, "in_rev-vdW-DF2": {"apart": {"MoO2I*": "Mo to 5 Mo; I to 3 Mo; O to 2 Mo; O to 3 Mo", "MoOI*": "Mo to 6 Mo; I to 3 Mo; O to 2 Mo", "O*": "O to 3 Mo"}, "along_the_path": {"before": {"eV_against_the_top_on_the_structures_mesh": -0.1, "parting_Mo1–O3_Å": 2.06, "bonded": "Mo to 5 Mo; I to 3 Mo; O to 2 Mo (×2)"}, "top": {"eV_against_the_top_on_the_structures_mesh": 0.0, "parting_Mo1–O3_Å": 2.46, "bonded": "Mo to 6 Mo; I to 3 Mo; O to 2 Mo (×2)"}, "after": {"eV_against_the_top_on_the_structures_mesh": -0.76, "parting_Mo1–O3_Å": 3.82, "bonded": "Mo to 6 Mo; I to 3 Mo; O to 2 Mo (×2)"}}, "at_the_top": {"bonds_to_the_slab_Å": {"Mo1–Mo(s)": [2.55, 2.56, 2.57, 2.74, 3.24, 3.27], "I2–Mo(s)": [2.93, 2.93, 3.17], "O3–Mo(s)": [1.96, 2.02], "O4–Mo(s)": [1.93, 2.12]}, "own_bonds_Å": {"Mo1–I2": 2.91, "Mo1–O3": 2.46, "Mo1–O4": 2.17}, "bader_charge_e": -1.94, "bader_charges_e": {"Mo1": 0.56, "I2": -0.41, "O3": -1.04, "O4": -1.05}, "work_function_eV": {"clean": 4.45, "with_it": 4.58}, "d_band_centre_of_the_bonded_atoms_when_clean_eV": -0.18, "largest_move_of_a_slab_atom_Å": 0.18, "wavenumbers_cm-1": "118i 37 70 97 115 164 179 228 342 377 513 552", "structure_Å": "Mo1 0.00 0.00 0.73; I2 0.88 2.47 1.99; O3 0.31 -2.38 1.30; O4 -1.91 -0.66 1.54; Mo(s) -1.17 0.54 -1.46; Mo(s) 0.87 -1.34 -1.50; Mo(s) 1.84 1.08 -0.68; Mo(s) -0.20 2.94 -0.69; Mo(s) -3.19 -0.19 0.17; Mo(s) -1.32 -2.13 0.12; Mo(s) 2.77 3.49 0.01; Mo(s) 0.84 -3.84 0.12"}}, "notes": ["In RPBE the top lies below the reactants or the products, so the barrier is only the rise to the higher of those."], "run_times": ["a search for a fragment's poses with the learned potential PET-MAD (70 atoms): 562 s on 16 vCPUs (Intel Xeon).", "a search for a step's saddles with the learned potential PET-MAD (70 atoms): 268 s on 16 vCPUs (AMD EPYC).", "rev-vdW-DF2 search for a saddle and its ends in our DFT code, with the learned potential PET-MAD choosing the steps, 2 runs (70 atoms): 327 to 1,309 s each on 16 vCPUs (AMD EPYC, Intel Xeon).", "rev-vdW-DF2 relaxation of a slab in our DFT code (66 atoms): 29 s on 16 vCPUs (AMD EPYC).", "rev-vdW-DF2 single point on a slab in our DFT code, with a search for lower electronic states, 3 runs (66 to 70 atoms): 15 to 267 s each on 16 vCPUs (AMD EPYC).", "r²SCAN+rVV10 single point on a slab in our DFT code, with a search for lower electronic states, 2 runs (66 to 70 atoms): 109 to 171 s each on 16 vCPUs (AMD EPYC).", "optB88-vdW single point on a slab in our DFT code, with a search for lower electronic states, 2 runs (66 to 70 atoms): 31 to 64 s each on 16 vCPUs (AMD EPYC, Intel Xeon).", "RPBE single point on a slab in our DFT code, with a search for lower electronic states, 2 runs (66 to 70 atoms): 29 to 42 s each on 16 vCPUs (AMD EPYC).", "searches for saddles and their ends with a learned potential, and not DFT (70 atoms): 15 s on one shared H100.", "rev-vdW-DF2 force constants of an adsorbate by finite differences in our DFT code (70 atoms): 434 s on 16 vCPUs (Intel Xeon)."]}